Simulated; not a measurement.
{"formula": "AgRu(PO4)2", "space_group": "C2/m", "property": "magnetic moments under pressure", "method": {"name": "r²SCAN, from cells of slightly less and more volume with the shape and atoms relaxed, at 0 K", "program": "dft", "known_error": "In our tests of r²SCAN on three strongly magnetic metals, the net moment's fall with pressure was within 12% of the measured one in two of them, but three times too small in YFe₂, and in 29 crystals whose d ln m/d ln V was 1 or more, another meta-GGA found no magnetic order in half, and typically differed by a factor of two in the rest."}, "notes": ["The remaining notes are on the crystal's structure and ground state.", "Without a U, r²SCAN can turn an insulating oxide or halide with moments into a metal.", "r²SCAN can give a metal moments that are too large, or that the real one lacks, and can choose the wrong order."], "caution": "The crystal's structure or ground state is in some doubt; see the notes after the results.", "values": {"log_moment_slope_with_log_volume": -0.13, "hydrostatic_bulk_modulus_GPa": 33.3}, "structure": {"cell": {"a": 8.027, "b": 5.21, "c": 7.206, "beta": 93.24}, "sites": [["Ag", "2a", 0, 0, 0], ["Ru", "2c", 0, 0, 0.5], ["P", "4i", 0.3445, 0, 0.2825], ["O", "4i", 0.2331, 0, 0.4507], ["O", "4i", 0.2575, 0, 0.0941], ["O", "8j", 0.0403, 0.2583, 0.6966]], "relaxed_in": "r²SCAN", "starting_structure": "a calculated one, made by putting other elements into a structure from the Materials Project or the Crystallography Open Database and relaxing it with the learned potential PET-OMat"}, "ground_state": {"method": "r²SCAN", "program": "dft", "energy_above_hull_meV_per_atom": 11, "magnetic_order": "antiferromagnetic"}, "notes_on_the_results": {"notes": ["With 2% less and more volume (steps of 0.02 in ln V), and the shape and atoms relaxed, in the same magnetic order, the pressure changes by +0.77 and −0.56 GPa, which is a bulk modulus of 33.3 GPa. Each 1% of volume changes a by 0.30%, b by 0.00% and c by 0.72%, and the angles too.", "The integral of the spin density's size, which is 0.24 μB per atom, changes by +0.28% when squeezed and by −0.26% when stretched, so d ln m/d ln V is −0.13.", "The remaining notes are on the crystal's structure and ground state.", "The ground state leaves out spin–orbit coupling, which is strong on Ru, and can change or remove the moments, and with them the order and any gap."]}, "run_times": {"this_property": ["r²SCAN relaxation in a fixed cell, 11 runs (24 atoms, 320 k-points, spin-polarised): from 2.5 min (3 steps) to 8.1 min (6 steps) on 16 vCPUs (Intel Xeon), summing to 56 min."]}}